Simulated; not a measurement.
{"formula": "KEuPSe4", "space_group": "P2_1/m", "property": "effective masses", "method": {"name": "r²SCAN+rVV10 without spin–orbit coupling or phonons, as the bare bands' conductivity masses, averaged over each edge's carriers at 300 K", "program": "The DFT code and BoltzTraP2 26.3.1", "known_error": "We have no test on magnets or on bands as narrow as its holes', whose masses depend strongly on the functional, and whose real carriers often hop as small polarons."}, "notes": ["A carrier's mass is the harmonic mean over directions.", "The distance to the next band is the least at one k-point, among the states within 0.1 eV of the edge.", "The masses are averaged over magnetic domains.", "Spin–orbit coupling on its heavy atoms can change the masses markedly.", "The moments are held in their order, which a real crystal may have lost at 300 K. Another order, even of nearly the same energy, can halve or double a heavy mass.", "Values are capped at 50 mₑ. A heavier mass is only rough, and the interpolation's noise can make it far too light.", "r²SCAN+rVV10 puts europium's filled 4f states too high, so the holes here may be theirs where a real crystal's aren't.", "The remaining notes are on the crystal's structure and ground state.", "r²SCAN can make the volume of a compound of divalent Eu 5% too small.", "r²SCAN puts europium's filled 4f states too high, so the real gap may be much wider than r²SCAN's.", "r²SCAN+rVV10 can choose the wrong magnetic order, or give one to a crystal that really has none."], "caution": "Some of these results are doubtful; see the notes after them.", "values": {"electron_mass_mₑ": 1.1, "electron_masses_by_direction_mₑ": {"along b": 0.72, "at 11° from [10−1]": 1.2, "at 5° from [101]": 2.1}, "electron_density_of_states_mass_mₑ": 1.3, "effective_density_of_conduction_states_at_300_K_per_cm3": 3.6e+19, "distance_to_the_next_conduction_band_of_its_spin_eV": 0.24, "hole_mass_mₑ": "over 50", "hole_masses_by_direction_mₑ": {"along b": "over 50", "at 3° from a": "over 50", "at 3° from the normal to the ab plane": "over 50"}, "hole_density_of_states_mass_mₑ": 43, "effective_density_of_valence_states_at_300_K_per_cm3": 7e+21, "distance_to_the_next_valence_band_of_its_spin_eV": 0.0}, "structure": {"cell": {"a": 6.797, "b": 6.902, "c": 8.912, "beta": 107.77}, "sites": [["K", "2e", 0.2266, 0.25, 0.4308], ["Eu", "2e", 0.2715, 0.25, 0.9512], ["P", "2e", 0.702, 0.25, 0.8044], ["Se", "2e", 0.8787, 0.25, 0.0586], ["Se", "2e", 0.9021, 0.25, 0.6514], ["Se", "4f", 0.4938, 0.5042, 0.7583]], "relaxed_in": "r²SCAN+rVV10", "starting_structure": "a measured one from the Crystallography Open Database"}, "ground_state": {"method": "r²SCAN+rVV10", "program": "dft", "energy_above_hull_meV_per_atom": 13, "magnetic_order": "antiferromagnetic", "kind_of_order_is_decided_in_this_method": false}, "notes_on_the_results": {"notes": ["Holes: 150 mₑ along b, 280 at 3° from a and 990 at 3° from the normal to the ab plane, with a harmonic mean of 270. Their density-of-states mass, with all bands and valleys, is 42.6 mₑ. At the edge's own wavevector, the next band of its spin lies 0.02 eV lower. Among the states within 0.1 eV of the edge, that vertical distance falls to zero.", "HSE06 puts a band edge in another valley, so the masses may differ from these.", "The gap of these bands, 0.16 eV, is well under HSE06's, 1.55, so their edges may be other states than the real ones, or have other shapes.", "The magnetic cell is twice as large as the crystal's primitive cell. That folds the bands, so the next band can be the same one, brought from another wavevector.", "The interpolation failed our checks on a uniform k-mesh of 75 points, so these masses are from one of 200, with any finer points near the band edges.", "A check of the slopes at some points suggests that the interpolation makes the holes about 9% too heavy.", "The remaining notes are on the crystal's structure and ground state.", "The magnetic order is undecided, since the lowest states are too close to rank with confidence."]}, "run_times": {"this_property": ["r²SCAN+rVV10 single point with band energies, 16 runs (28 atoms, 120 k-points, spin-polarised): from 71 s (bands at 1 k-point) to 12 min (bands at 286 k-points) on 16 vCPUs, summing to 74 min.", "BoltzTraP2, band interpolation and Boltzmann transport (28 atoms, 32 bands, 556 irreducible k-points): 29 s on 4 vCPUs (Intel Xeon).", "BoltzTraP2, band interpolation and Boltzmann transport (28 atoms, 32 bands, 1,753 irreducible k-points): 2.4 min on 32 vCPUs (AMD EPYC).", "Together these used 21 vCPU-hours."]}}